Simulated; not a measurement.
{"formula": "BaPdTeO6", "space_group": "P312", "property": "point defect", "of": {"defect": "Te on Pd's site"}, "method": {"name": "r²SCAN supercell at one k-point, searched from several starting structures in PBEsol, relaxed in VASP, given its energies by single points in our DFT code, corrected for its size, and set against HSE06's band edges", "program": "VASP 6.6.1 for the supercells' structures, with our DFT code for their energies, our DFT code for the band edges and the permittivity, and pydefect 0.10.1 for the correction", "known_error": "This sort of defect wasn't checked systematically, but donors' levels deeper than 0.1 eV were 0.4 eV from measured ones on average, and anion vacancies' 0.6 eV; formation energies were 0.5 eV off for Schottky and Frenkel pairs, nearly all in halides, and a like calculation of neutral oxygen vacancies was 0.8 eV off. All those tests but the oxygen vacancies' had VASP's energies for the supercells, and not our DFT code's. The cells weren't relaxed again in our DFT code, which would usually change the energies only slightly. A capture's relaxation and emission peak are more sensitive to that."}, "notes": ["Charges from +2 to 0 were calculated, in a supercell of 72 atoms whose images lie 10.4 Å apart. There, at one mean-value k-point, away from Γ, VASP relaxed ten defect structures with PBEsol, and then, with r²SCAN, the best at each charge that the defect held. A relaxation stops, often at its first step in the second functional, once it is predicted to gain under 4 meV more in the first or 8 meV in the second, and that gain is counted. One that runs out of steps may have up to 50 meV left. The size correction (after Kumagai and Oba) uses a static permittivity of 7.7 to 11.4 by axis.", "Only the nearest neighbours are listed, so longer bonds may be left out. In such a compound of Pd, HSE06's gap may be too wide as well as too narrow, and the levels' depths err with it. The edges' error also passes into the formation energies of charged states, and of those with a shallow or localised carrier.", "The remaining notes are on the crystal's structure and ground state.", "In our tests on compounds of Rh, Ir, Pd, Pt or Au with oxygen or a halogen, the gap in r²SCAN was typically 30 to 50% narrower than HSE06's, which may itself be too wide."], "caution": "Some of these results are doubtful; see the notes after them.", "values": {"host_band_gap_eV": 3.32, "stable_charges": [2, 0], "further_charges_may_be_stable": true, "transition_levels": [{"charges": "+2/0", "above_valence_band_eV": 2.29, "below_conduction_band_eV": 1.03}], "formation_energy_with_fermi_level_at_valence_band_top_eV": {"+2": -3.43, "+1": -1.02, "0": 1.14}, "formation_energy_with_fermi_level_in_mid_gap_eV": -0.11, "growth_for_these_energies": {"chemical_potentials_from_elements_at_0_K_eV": {"Te": -1.95, "Pd": -0.43}, "in_equilibrium_with": ["solid BaTeO₄ from the Materials Project", "solid PdO from the Materials Project", "solid BaTe₂O₆ from the Materials Project"]}, "opposite_growth": {"chemical_potentials_from_elements_at_0_K_eV": {"Te": -2.65, "Pd": -0.43}, "in_equilibrium_with": ["solid BaTeO₄ from the Materials Project", "solid PdO from the Materials Project", "solid Ba₃Te₂O₉ from the Materials Project"], "adds_to_formation_energy_eV": 0.7}, "capture_of_a_carrier": {"charge_before": 0, "captures": "hole", "zero_phonon_line_eV": 2.16, "relaxation_energy_eV": null, "mean_phonon_energy_meV": null, "huang_rhys_factor": null, "classical_barrier_to_nonradiative_capture_eV": null, "emission_peak_if_radiative_eV": null, "emission_width_at_300_K_eV": null}}, "structure": {"cell": {"a": 5.22, "c": 5.841}, "sites": [["Ba", "1a", 0, 0, 0], ["Pd", "1d", "1/3", "2/3", 0.5], ["Te", "1f", "2/3", "1/3", 0.5], ["O", "6l", 0.3798, 0.0095, 0.6873]], "relaxed_in": "r²SCAN", "starting_structure": "a calculated one from the Alexandria database"}, "ground_state": {"method": "r²SCAN", "program": "our DFT code", "energy_above_hull_meV_per_atom": 0, "magnetic_order": "none"}, "notes_on_the_results": {"notes": ["Aligned by the mean electrostatic potential, HSE06's valence-band top lies 0.96 eV below r²SCAN's, and its conduction-band bottom 0.40 eV above r²SCAN's, whose gap is 1.97 eV with the supercell's settings. These values leave out spin–orbit coupling, which narrows the ground state's gap by 0.05 eV. Unless it is said below, a deep level stays put while those edges move, so its depth changes by that edge's shift.", "The formation energies and levels are from single points in our DFT code with r²SCAN, at the same k-point, on the structures that VASP relaxed: the perfect cell's and the defect's at charges of +2, +1 and 0. The elements' energies are our DFT code's too, as the chemical potentials are. The structures, the spins, the orbitals that decide which states count and the relaxation that follows a capture are VASP's. So are r²SCAN's own gap and band edges above, and the energy by which the perfect crystal traps a carrier, which therefore compares only roughly with the energies here.", "The level (+2/0) takes more than one electron at once (negative U), and there the charge +1 lies 0.12 eV higher.", "At a charge of +2, it has 6 O at 1.94 Å, where Pd had 6 O at 2.01 Å. At a charge of 0, it has 6 O at 2.03 to 2.31 Å, where Pd had 6 O at 2.01 Å.", "By these energies the crystal can't form from O₂ at 1000 K and 1 bar (−1.10 eV for O), so the growth that needs the least of that gas is taken, whether or not it is the best.", "At a charge of 0 the defect can capture a hole from the valence-band top, which frees 2.16 eV. The energy that the atoms then give to phonons is uncertain, since before they move the captured carrier may lie partly in a band, so it isn't given, and nor is what follows from it. Any error in HSE06's gap passes into these energies. This capture is at the level (+1/0), 2.16 eV above the valence-band top and 1.15 eV below the conduction-band bottom. That isn't among the levels above, since the state at a charge of +1 misses being stable by 0.12 eV where it comes nearest. In that state, with one unpaired electron and 92% of the atoms' spin on one Te and six O, it has 6 O at 2.05 Å, where Pd had 6 O at 2.01 Å. The hole is taken from its band's edge, though by this method it first traps itself in this crystal, by 0.37 eV, which would lower the zero-phonon line by as much.", "No run was made at a negative charge, since the search stops where PBEsol shows no level of the defect's own for more electrons, so such a state isn't ruled out.", "With the Fermi level less than 1.72 eV above the valence-band top its energy is below zero, so it would form until it had pushed the Fermi level back."]}, "run_times": {"this_property": ["Our DFT code, r²SCAN single point (9 atoms, 81 k-points): 12 s on 4 vCPUs (Intel Xeon).", "Our DFT code, HSE06 single point with band energies (9 atoms, 81 k-points, bands at 1 k-point): 19 s on 16 vCPUs (AMD EPYC).", "Our DFT code, r²SCAN single point with band energies (9 atoms, 180 k-points, bands at 4 k-points): 16 s on 4 vCPUs (Intel Xeon).", "Our DFT code, r²SCAN DFPT Γ-point phonons, permittivity and Born charges with their ground state (9 atoms, 5×5×5 k-mesh, further k-points of its own for the field's response): 25 s on 16 vCPUs (AMD EPYC).", "pydefect, finite-size charge corrections, 10 runs: 2 s each on 4 vCPUs (Intel Xeon), summing to 20 s.", "Our DFT code, r²SCAN single point, 4 runs (72 atoms, 1 k-point): from 32 s to 69 s (spin-polarised, charged cell) on 4 vCPUs (Intel Xeon), summing to 3.1 min.", "Its runs, timed or not, include those on the perfect crystal, and any on an element, but not those behind its hull of competing phases."]}}